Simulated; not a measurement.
{"formula": "Cu2CdGeS4", "space_group": "Pmn2_1", "property": "a U for most anions' p and metals' d shells, and the gap", "method": {"name": "ACBN0, starting from the crystal as relaxed in r²SCAN", "program": "Octopus 16.4; Quantum ESPRESSO 7.5", "run_in": "PBEsol+U by ACBN0", "as_run": ["Octopus calculated a U, less its J, for each shell below, from its own orbitals and occupations by ACBN0, self-consistently in PBEsol, without spin or spin–orbit coupling and with no atom moved."], "by_quantity": ["band gap: PBEsol with ACBN0's U's"], "in_general": "ACBN0 gives most anions' p shells and most metals' filled or filling d shells a U, from their Hartree–Fock energy, self-consistently in PBEsol without spin–orbit coupling. Its orbitals aren't orthogonalised, which can change gaps by 1 eV. A magnet starts from its ground state's order, and its orbitals' states aren't searched. On 67 crystals, four magnetic, our tests missed measured gaps by 0.5 eV on average, and by up to 2.4. Octopus calculates the U's and the bands, and Quantum ESPRESSO checks the gap with the same U's. Our own scripts read the gaps from them."}, "notes": ["Octopus calculated a U, less its J, for each shell below, from its own orbitals and occupations by ACBN0, self-consistently in PBEsol, without spin or spin–orbit coupling and with no atom moved.", "The band edges were sought on the k-mesh, and at the ground state's own edges and nearest valleys."], "values": {"band_gap_by_ACBN0_in_eV": 1.17, "mean_U_of_the_most_electronegative_anion's_p_shell_by_ACBN0_in_eV": 2.5}, "structure": {"cell": {"a": 7.698, "b": 6.536, "c": 6.293}, "sites": [["Cu", "4b", 0.2494, 0.172, 0], ["Cd", "2a", 0, 0.3423, 0.498], ["Ge", "2a", 0, 0.6776, 0.9958], ["S", "2a", 0, 0.3451, 0.9027], ["S", "2a", 0, 0.7047, 0.3523], ["S", "4b", 0.2304, 0.8449, 0.863]], "relaxed_in": "r²SCAN", "starting_structure": "a measured one from the Crystallography Open Database"}, "notes_on_the_results": {"notes": ["Hubbard U: Cd 4d 7.73, Cu 3d 5.12, Ge 3d 20.74, S1 3p 2.57, S2 3p 2.55 and S3 3p 2.47 eV. No other shell gets one. A state counts towards a U by its share on that shell, so the U is smaller, often by half, where the shell's band mixes with another.", "Band gap: those U's give 1.17 eV (Quantum ESPRESSO, which checks it, gives 1.19 eV). It is direct. In plain PBEsol, on the same structure, the gap is 0.39 eV."]}, "run_times": {"this_calculation": ["Octopus, PBEsol ACBN0 self-consistent DFT+U ground state with a second run without U (16 atoms, 16 k-points, 38×40×46 real-space grid): 26 min on 16 vCPUs (Intel Xeon)."]}}